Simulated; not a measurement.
{"formula": "Er3CrS6", "space_group": "Pnnm", "property": "magnetic ground state among collinear orders", "method": {"name": "r²SCAN", "program": "our DFT code", "known_error": "On insulators without a U in our tests, it told rightly whether a magnet has a net moment or is an antiferromagnet in 124 of 135, missed measured ordered moments by 0.4 μB on average, and gave an order to 9 of 22 that really have none. Its competing phases and elements may have used any of our builds. Put on one zero, their energies agreed within 0.13 meV per atom in nine of ten, but about one magnetic run in fifty ended in another state."}, "notes": ["The moments are spins alone, and a site's is that within a sphere whose radius is about 0.4 of its atom's shortest bond.", "A label such as Cr1 counts that element's sites, in the structure's order.", "Er is calculated as trivalent, with its 4f electrons held in the core, so their moment and levels are left out. Its PAW file is pslibrary's, regenerated with an added f projector that was set by agreement with VASP."], "caution": "Some of these results are doubtful; see the notes after them.", "structure": {"cell": {"a": 13.188, "b": 15.859, "c": 3.729}, "sites": [["Er", "4g", 0.2441, 0.0993, 0], ["Er", "4g", 0.3175, 0.8526, 0], ["Er", "4g", 0.4518, 0.2785, 0], ["Cr", "2a", 0, 0, 0], ["Cr", "2c", 0, 0.5, 0], ["S", "4g", 0.1049, 0.2474, 0], ["S", "4g", 0.119, 0.8902, 0], ["S", "4g", 0.1815, 0.4799, 0], ["S", "4g", 0.1879, 0.7103, 0], ["S", "4g", 0.4162, 0.576, 0], ["S", "4g", 0.4792, 0.0984, 0]], "relaxed_in": "r²SCAN", "starting_structure": "a measured one from the Crystallography Open Database"}, "values": {"magnetic_order_without_4f_moments": "ferromagnetic", "kind_of_order_is_decided_in_this_method": false, "net_moment_without_4f_moments_μB_per_formula_unit": 3.0, "magnetisation_without_4f_moments_T": 0.18, "site_moments_without_4f_moments_μB": {"Cr1": 2.71, "Cr2": 2.77, "S5": -0.04, "S6": -0.04}, "list_of_orders": [{"order": "parallel spins", "energy_meV_per_magnetic_atom": 0}, {"order": "spins opposed in none of the Cr1–Cr1 pairs at 3.73 Å, none of the Cr1–Cr2 pairs at 6.85 Å and half at 7.93 Å", "energy_meV_per_magnetic_atom": 0.2}, {"order": "spins opposed in none of the Cr1–Cr1 pairs at 3.73 Å, none of the Cr1–Cr2 pairs at 6.85 Å and all at 7.93 Å", "energy_meV_per_magnetic_atom": 0.5}, {"order": "spins opposed in all of the Cr1–Cr1 pairs at 3.73 Å, half of the Cr1–Cr2 pairs at 6.85 Å and none at 7.93 Å", "energy_meV_per_magnetic_atom": 23}]}, "ground_state": {"method": "r²SCAN", "program": "our DFT code", "energy_above_hull_meV_per_atom": 8}, "notes_on_the_results": {"notes": ["By their coarse meshes of k-points, the list's energies can be several meV off.", "The magnetic order is undecided, since the lowest states are too close to rank with confidence. One of them has opposed spins and no net moment, and the values are for another.", "This is the lowest state found from 14 collinear starts. The list's distances and energies, per Cr, are from rougher runs with fewer k-points, on the structure relaxed from parallel spins. With the full k-points, and relaxed only where that promised a gain, the best other state of short period (spins opposed in none of the Cr1–Cr1 pairs at 3.73 Å, none of Cr1–Cr2 at 6.85 Å and all at 7.93 Å) lies 0.5 meV per Cr higher. An order that turns over less often, as with two layers up and two down, or unevenly, as with one spin in four, lies closer to parallel spins, at +0.2 meV per Cr with the full k-points, but isn't counted as the best other state. The gap depends on the order: in r²SCAN and on the same k-points, another state, with opposed spins and no net moment, has a gap that is 0.09 eV wider. In the rougher runs, an opposed order at +0.5 meV per Cr has a gap in r²SCAN that is 0.14 eV wider than parallel spins'. The list leaves out further states, from +1.4 up.", "Without a U, the gap in r²SCAN of a compound with moments on an open d shell can be several times too narrow."]}}